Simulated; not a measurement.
{"property": "adsorption energy", "adsorbate": "CF4", "adsorbate_name": "carbon tetrafluoride", "adsorbate_formula": "CF4", "surface": "bare Pd(111)", "series": ["Adsorption of the fluoromethanes on bare Pd(111), changing the number of F", "Adsorption of the fluorocarbons on bare Pd(111), changing the carbon frame", "Adsorption of compounds of C on bare Pd(111), changing the ligands", "Adsorption of CF4 on the close-packed faces of bare metals, changing the metal"], "definition": "The energy of the slab with one adsorbate, less those of the relaxed clean slab and the free adsorbate, so that a negative one means binding. It has no zero-point, thermal or spin–orbit term.", "method": "Plane-wave PAW DFT, with a dipole correction and Gaussian smearing of 0.2 eV, extrapolated to none. r²SCAN+rVV10 relaxed the slabs at a cutoff of 570 eV with a shifted 2×2 mesh, and their energies are single points with a shifted 3×3 mesh. rev-vdW-DF2 and vdW-DF2 each relaxed the lowest structure and its references again, with no search of its own (so a looser form may be lower in it) and with the slab scaled to its own lattice, at 510 eV (570 for vdW-DF2). The free adsorbate is in a box, at Γ with 0.01 eV of smearing. The DFT code's cutoffs are the middle of a smooth edge, and its single points have its search for lower electronic states. The slab's runs have no spin, though r²SCAN+rVV10 would lower the clean one's free energy at this smearing by 0.43 eV by making it magnetic, which is probably an artefact.", "slab": "The slab was cut from the bulk crystal, with 4 atomic layers. The lowest 2 are held at the bulk's places. Its cell has 64 Pd, and one adsorbate on one side, which is 0.95 per nm².", "search": "The learned potential PET-MAD with D3 and another learned potential proposed poses from 208 starts and 48 further moves. DFT took a few steps in 10 trials, and went on to relax 3. The search was for the whole molecule, and didn't look for its reactions, whose products may lie much lower. Starts were put in contact, so a barrier may lie between the gas and a structure here.", "known_errors": "Against 16 measured energies of NH₃ and small organic molecules on Cu, Ag, Au and Pt, r²SCAN+rVV10 failed our check. It missed them by 0.22 eV on average (31% of their mean), always binding too strongly, and changes between like cases by 0.22 eV (42%). The other methods' errors in the energies were 11% in rev-vdW-DF2, 34% in vdW-DF2 and 55% in RPBE (4 cases). None of those adsorbates had F. Against the RPA on its own structures, on Cu, Ru, Mo and TiN, r²SCAN+rVV10 bound molecules more strongly by 0.42 eV on average (44%, in 38 cases), and atoms and radicals by 0.45 eV (12%, in 17). rev-vdW-DF2 did so by 21% and 13%. In 70 random cases, two searches that were at least as thorough as this one differed by over 0.05 eV in five (by up to 1.2 eV, or about 50%), and in a sixth only one of them found a minimum with the molecule whole. So a lower structure is missed in a few per cent or more. In 25 cases, 1.3 to 2 times the area moved the energy by 0.02 eV on average (1%), and 0.19 at most. On ten metallic faces two more held layers moved CO's and O's energies by 0.06 eV on average (2%), and by 0.13 at most.", "adsorption_energy_eV": {"r²SCAN+rVV10": -0.28, "rev-vdW-DF2": -0.16, "vdW-DF2": -0.18}, "agreement": "The 3 functionals agree on the sign. They span 0.12 eV, or 43% of r²SCAN+rVV10's value.", "in_r²SCAN+rVV10": {"geometry": {"about": "A bond here is a distance within 0.4 Å of the sum of two covalent radii, or 0.3 Å with H.", "binding": "No atom of it is within bonding distance of the surface, and it has no ordinary hydrogen bond.", "pair_that_comes_nearest_to_a_bond_ang": {"adsorbate F to surface Pd": 3.08}, "height_of_its_lowest_F_over_the_outermost_Pd_ang": 3.06, "its_most_changed_bonds_free_and_adsorbed_ang": {"C–F": [[1.324, 1.321], [1.324, 1.326], [1.324, 1.326], [1.324, 1.326]]}, "largest_move_in_the_slab_but_for_H_ang": {"Pd": 0.0}, "shortest_distance_to_its_periodic_images_ang": 8.84}, "parts_of_the_energy_eV": {"straining_the_slab": 0.0, "straining_the_adsorbate": 0.0, "joining_the_two_in_those_shapes": -0.28}, "rVV10's_term_within_the_whole_eV": -0.2, "bader_charges_e": {"net_on_the_adsorbate's_atoms": -0.04}, "dipole_of_the_free_adsorbate_debye": 0.0, "work_function_clean_and_covered_eV": [5.33, 5.17], "d_band_centre_of_the_clean_site_from_the_fermi_level_eV": {"Pd": -1.82}, "vibrations": {"about": "Harmonic and unscaled. The slab is fixed. Modes against the surface are rough, and those under 100 cm⁻¹ aren't listed.", "free_per_cm": [1242, 1238, 1238, 901, 623, 623, 623, 429, 429], "adsorbed_per_cm": [1242, 1212, 1211, 897, 620, 620, 619, 429, 428], "change_of_zero_point_energy_on_adsorption_eV": 0.01}, "structure": {"about": "In Å, from the slab's nearest atom, with z along the outward normal.", "cell_ang": [[11.004, 0.0, 0.0], [-5.502, 9.529, 0.0], [0.0, 0.0, 24.0]], "adsorbate": ["C 0.00 1.56 3.50", "F 1.07 2.21 3.06", "F 0.03 0.31 3.06", "F 0.00 1.57 4.82", "F -1.09 2.16 3.06"], "nearest_atoms_of_the_slab": ["Pd 0.00 0.00 0.00", "Pd 1.38 2.39 0.00", "Pd -1.38 2.39 0.00", "Pd -2.75 0.00 0.00", "Pd 2.75 0.00 0.00", "Pd 0.00 4.77 0.00", "Pd 1.38 -2.38 0.00", "Pd -4.13 2.38 0.00", "Pd -1.38 -2.38 0.00", "Pd 2.75 4.77 0.00"]}}, "as_the_other_functionals_relaxed_it": {"rev-vdW-DF2": {"lattice_longer_by_percent": 0.6, "distance_from_its_F_to_Pd_ang": 3.28}, "vdW-DF2": {"lattice_longer_by_percent": 5.1, "distance_from_its_F_to_Pd_ang": 3.3}}, "orbital_levels_from_the_vacuum_eV": {"about": "An empty level within 1.2 eV of the vacuum is left out.", "r²SCAN+rVV10": {"free_adsorbate": {"highest_filled": -10.92}}}, "runs_below": "They are those on the slab with its adsorbate, and any that ran out of memory. The references' had like inputs, and are left out with their warnings. The first steps were stopped after six on purpose, which the DFT code can call a failure.", "run_times": ["relaxations with a learned potential, and not DFT (69 atoms): 18 s on one shared H100.", "search for poses with the learned potential PET-MAD-S 1.6.0 and D3 (69 atoms): 922 s on 16 vCPUs (AMD EPYC).", "r²SCAN+rVV10 first steps from several poses in the DFT code, 3 runs (69 atoms): 299 to 1,329 s each on 8 vCPUs (AMD EPYC, Intel Xeon).", "r²SCAN+rVV10 relaxation, 2 runs (69 atoms): 150 to 549 s each on 8 vCPUs (Intel Xeon).", "r²SCAN+rVV10 forces at displaced structures, for vibrations, in the DFT code (69 atoms): 3,372 s on 8 vCPUs (Intel Xeon).", "r²SCAN+rVV10 single point (69 atoms): 424 s on 8 vCPUs (AMD EPYC).", "rev-vdW-DF2 relaxation (69 atoms): 440 s on 8 vCPUs (AMD EPYC).", "rev-vdW-DF2 single point (69 atoms): 82 s on 8 vCPUs (AMD EPYC).", "vdW-DF2 relaxation (69 atoms): 234 s on 8 vCPUs (Intel Xeon).", "vdW-DF2 single point (69 atoms): 119 s on 8 vCPUs (Intel Xeon)."]}